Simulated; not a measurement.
{"formula": "Sc3Fe2Ge7", "space_group": "Cmmm", "property": "orbital make-up of the electronic states", "method": {"name": "r²SCAN, with Löwdin's projections of the states", "program": "our DFT code", "known_error": "In our tests on 61 crystals, our DFT code and VASP agreed within 0.05 eV on a centre and 1 point on a share nine times in ten, but another choice of orbitals often changes a share by 10 to 60% of itself, and typically moves a centre by 0.1 eV, or by 0.3 for an early metal's d and 0.7 for a metal's p."}, "notes": ["Our DFT code projects the states on free atoms' orbitals, made orthogonal by Löwdin's method, and our own script averages over energy, so counts and shares are approximate.", "A shell's centre is the mean energy of the middle 80% of its filled states, over all its element's atoms, and its marks are the means around their 10% and 90% points. Its count includes its share of the bonds, so a formally empty shell has one too.", "Energies are from the Fermi level, and states are counted down to −12 eV, or −17 for Sc 3d, Ge 4s and Ge 4p. A shell may have gaps between its marks, so its centre is a mean and needn't be a level. Weight in a distant band can pull a mark far out, and the centre too.", "Densities of states are of both spins, and are converged to about 5%, except beside narrow peaks and in dips. Those at the Fermi level are averaged over about 0.1 eV, so beside a steep edge they take in its tail.", "The rest of the states lies in shells that aren't named, such as most elements' outer s, or in no orbital, as between the atoms. Most metals' empty p shells aren't projected on, so their neighbours' counts and shares take in part of that weight.", "The d shell of Sc is wide enough to take in part of the neighbours' states, so its weight in the filled states and at the Fermi level can be too high.", "The remaining notes are on the crystal's structure and ground state.", "r²SCAN puts the magnetic metals Cr, Fe and Co too low in energy beside many of their compounds, so one that has been made can seem unstable, most of all where that element is among its competing phases.", "r²SCAN can give a metal moments that are too large, or that the real one lacks, and can choose the wrong order."], "values": {"filled_shells": {"Sc 3d": {"electrons_per_atom": 1.9, "centre_eV": -2.2, "lower_mark_eV": -7.2, "upper_mark_eV": -0.4}, "Fe 3d": {"electrons_per_atom": 7.1, "centre_eV": -2.04, "lower_mark_eV": -4.1, "upper_mark_eV": -0.6}, "Ge 4s": {"electrons_per_atom": 1.4, "centre_eV": -8.87, "lower_mark_eV": -11.6, "upper_mark_eV": -3.8}, "Ge 4p": {"electrons_per_atom": 2.8, "centre_eV": -3.67, "lower_mark_eV": -8.4, "upper_mark_eV": -1.0}}, "states_at_the_fermi_level_per_eV_per_atom": 0.5, "mean_states_per_eV_per_atom_in_ranges_from_the_fermi_level": {"−1.5 to 0 eV": 0.66, "−0.3 to 0 eV": 0.47, "0 to 0.3 eV": 0.49, "0 to 1.5 eV": 0.45}, "shares_at_the_fermi_level_percent": {"Fe 3d": 32, "Sc 3d": 30, "Ge 4p": 27, "Ge 4s": 6, "the rest": 5}, "states_at_the_fermi_level_per_eV_per_atom_of_its_element": {"Sc 3d": 0.61, "Fe 3d": 0.96, "Ge 4s": 0.049, "Ge 4p": 0.23}}, "structure": {"cell": {"a": 4.182, "b": 24.356, "c": 4.007}, "sites": [["Sc", "2a", 0, 0, 0], ["Sc", "4j", 0, 0.316, 0.5], ["Fe", "4i", 0, 0.1285, 0], ["Ge", "2c", 0.5, 0, 0.5], ["Ge", "4i", 0, 0.2212, 0], ["Ge", "4i", 0, 0.4091, 0], ["Ge", "4j", 0, 0.0862, 0.5]], "relaxed_in": "r²SCAN", "starting_structure": "a calculated one from the Alexandria database"}, "ground_state": {"method": "r²SCAN", "program": "our DFT code", "energy_above_hull_meV_per_atom": 143, "magnetic_order": "antiferromagnetic"}, "notes_on_the_results": {"notes": ["Within 1.5 eV of the Fermi level the density of states, per eV and atom and averaged over about 0.1 eV, is highest (0.83) at −0.95 eV. Within 1.5 eV of the Fermi level it is lowest (0.35) at +1.00 eV.", "The remaining notes are on the crystal's structure and ground state.", "The crystal's relaxation began in space group P2/m with 12 atoms in the primitive cell, and ended within 0.03 Å of the higher symmetry of space group Cmmm."]}, "run_times": {"this_property": ["Our DFT code, r²SCAN single point with density of states (24 atoms, 225 k-points, 1,296-point k-mesh for the density of states, spin-polarised): 4.5 min on 16 vCPUs (AMD EPYC)."]}}